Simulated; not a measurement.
{"fragment": "AlH(CH3)2", "formula": "AlC2H7", "covered_by": "Cl*, 6 in the cell, or 5.9 a nm²", "face": "RhAl(110)", "about": "Part of a network of reactions for the thermal atomic layer deposition of RhAl on itself. The slab was cut from the crystal at rev-vdW-DF2's lattice (a = 2.990 Å), and is 6.4 Å thick, with its lowest 50% of atoms held and Al and Rh outermost. In rev-vdW-DF2 it had the lowest surface energy of 8 endings of 5 low-index faces that aren't polar, each in its smallest cell, at chemical potentials midway between those of the film's equilibria with its two neighbouring solids. In rev-vdW-DF2's tests of this slab with Cl, CO and an adatom, a finer k-mesh than the energies' moved an energy of adsorption by up to 0.04 eV (2.3%), a wider cell (where the site was the same) by 0.009 eV (0.5%), and more held layers by 0.06 eV (3.7%), where the percentages are of those energies' mean size.", "method": "Plane-wave PAW DFT in our DFT code. rev-vdW-DF2 made the structures and vibrations, from starts that learned potentials proposed, and r²SCAN+rVV10, optB88-vdW and RPBE are single points on those structures. optB88-vdW is close kin to rev-vdW-DF2, so their agreement shows little. RPBE has no dispersion, so it binds large fragments too weakly, to the slab and to each other. A star marks what is adsorbed. Energies are electronic, with no zero-point energy unless they say so. PET-MAD ran with D3 dispersion. The slab is Al32Rh32, with its lowest 32 atoms held, in a cell of 1.01 nm² by 25 Å, with a dipole correction. Its k-mesh is 2×2 shifted for structures and 3×3 for energies, which are extrapolated from a Gaussian smearing of 0.2 eV. Each energy had a search for lower electronic states. rev-vdW-DF2's also tested for a magnet, and the other methods have spin only where it found one. In a bond or a structure the slab's atoms are marked (s) and the layer's (l), and z is from the slab's highest atom under the layer alone. Atoms count as bonded within 1.22 times the sum of their covalent radii plus 0.1 Å, and hollows of different stacking aren't told apart. Wavenumbers are with the slab held still, so by the reduced mass the stretch of a bond to one of its atoms is too low, by up to about half where that atom is much the lighter. The layer is held still too, so the stretch of a heavy atom's bond to one of its light atoms can be several times too low. The layer's copies are spectators, and whatever the equation names is added to them. Every structure has that same count, which stay whole on the slab but are arranged anew, and its energy is taken against the layer alone, as its own search arranged it, which needn't be the lowest way. What is added can squeeze the spectators into the rest of a small cell, which can cost more than on a wide face at this coverage. Only a metal atom that is added, bare or in a complex, may bond to spectators, and not if one of its ligands is their like. Any other bond to one counts as another species, and so as another step. Whether such a layer would form, or last at a process's temperature, isn't tested here.", "the_layer_alone_in_rev-vdW-DF2": {"copies_by_their_bonds": {"Cl to 1 Al and 1 Rh": 4, "Cl to 1 Al and 2 Rh": 2}}, "known_errors": ["Against 9 binding energies of H, O and small molecules on Ru, Rh and Ir, derived from measurements, the mean absolute error was 0.33 eV (29% of the mean size) in rev-vdW-DF2, 0.49 (43%) in r²SCAN+rVV10, 0.33 (29%) in optB88-vdW and 0.29 (25%) in RPBE. In rev-vdW-DF2, all of them were too strong. RPBE's error is mostly that of NH₃ and two alkanes, which it binds too weakly or not at all. In rev-vdW-DF2, 7 differences between them of over 0.2 eV (0.61 on average) were 25% off, and 100% had the right sign. So rev-vdW-DF2 missed our pass mark (0.2 eV and 25%, with differences under 50% off and 85% right in sign). Trends between faces are barely tested. No measured case had a halogen, a precursor or a large ligand, or was on Mo or a compound.", "In all 26 whole reactions that were checked against tabulated enthalpies (of metal halides, carbonyls and RuO₄), all four methods put the way from the gaseous precursor to the film too far uphill, by a mean 1.6 to 1.9 eV a molecule (47% to 57% of the mean size). Their spread doesn't show this error, and how it's shared among the steps is unknown.", "That check is of clean faces. Among spectators only two values were checked, water's binding among O on Ru and CO's barrier to burning among O on Rh (with 0.44 of a layer, against the measured 0.5), and the mean absolute error was 0.18 eV (20% of the mean size) in rev-vdW-DF2, 0.33 (37%) in r²SCAN+rVV10, 0.18 (21%) in optB88-vdW and 0.27 (30%) in RPBE. These are too few for a pass.", "A lower arrangement may exist. A fragment that is no step's reactant has seldom had such a start.", "Of 161 random states and tops on covered faces, a search twice as long from another seed found one lower by over 0.1 eV for 29 (18%), by 1.12 eV at most, and only a higher one for 25. It found one for 1 of the 2 that had none.", "In 14 random cases with no spin in the narrower cells, VASP's r²SCAN+rVV10 gave the saddles' heights over their two ends within 0.008 eV of this program's on average (1.0% of their mean size), and 0.04 eV at worst."], "search": "The learned potential PET-MAD relaxed 56 starts, and then 48 changes to the lowest. The starts brought the free molecule down onto the layer or into a hole in it, or took its poses from the clean face, so a lower form may lie behind a barrier. One more had DFT's state on the clean face, held while the spectators settled. Some were set aside, as it broke up (14 starts). Another learned potential relaxed the lowest again. DFT relaxed 8 of the proposed structures.", "reaction": "AlH(CH3)2(g) → AlH(CH3)2*", "its_energy_eV": {"covered": {"rev-vdW-DF2": -2.21, "r²SCAN+rVV10": -2.55, "optB88-vdW": -2.1, "RPBE": -0.97, "range": "1.58 eV, 81% of their mean size (0.45 eV without RPBE)", "signs": "agree"}, "clean": {"rev-vdW-DF2": -2.43, "r²SCAN+rVV10": -2.72, "optB88-vdW": -2.36, "RPBE": -1.69}}, "rise_from_the_clean_face_eV": {"rev-vdW-DF2": 0.22, "r²SCAN+rVV10": 0.17, "optB88-vdW": 0.26, "RPBE": 0.72, "range": "0.55 eV, 161% of their mean size (0.09 eV without RPBE)", "signs": "agree"}, "entrance": "PET-MAD pressed the molecule through the layer onto the slab and lifted it off in several ways, and DFT relaxed only the highest point of the lowest one or two, with the height of its centre held and springs that keep its bonds from stretching far, which can raise it. A point whose layer then moved by over 0.8 Å is passed over, so the easiest way in may be lower. It lay 4.2 Å from the slab, and at -0.32 eV against the free molecule in rev-vdW-DF2. So no clear barrier over the gas was seen, but the potential may hide one further in.", "in_rev-vdW-DF2": {"bonded": "Al to 2 Al and 2 Rh; C to 1 Rh; H to 1 Rh; Al to a spectator's Cl", "bonded_on_the_clean_face": "Al to 2 Al and 2 Rh; H to 1 Rh", "bonds_to_the_slab_Å": {"Al1–Rh(s)": [2.58, 2.64], "Al1–Al(s)": [2.87, 3.05], "C6–Rh(s)": [2.29], "H10–Rh(s)": [1.64]}, "own_bonds_Å": {"Al1–C2": 1.96, "Al1–C6": 2.22}, "bader_charge_e": 0.85, "bader_charges_e": {"Al1": 2.17, "C2": -0.7, "C6": -0.51}, "work_function_eV": {"the_layer_alone": 5.65, "with_it": 5.36}, "wavenumbers_cm-1": "87 98 154 173 205 214 241 253 287 301 367 555 604 632 675 681 738 1186 1192 1379 1398 1402 1432 1803 2887 2933 2990 3007 3021 3024", "to_the_nearest_spectators_Å": ["Al1–Cl(l) 2.31", "H8–Cl(l) 2.94", "H7–Cl(l) 2.96"], "structure_Å": "Al1 0.00 0.00 2.02; C2 1.08 0.04 3.65; H3 1.02 1.06 4.08; H4 0.73 -0.67 4.41; H5 2.14 -0.17 3.45; C6 -1.11 -1.91 2.17; H7 -1.85 -2.71 2.06; H8 -0.24 -2.38 2.65; H9 -1.61 -1.22 2.87; H10 0.88 1.78 1.31; Al(s) 1.76 -1.39 -0.05; Al(s) -1.75 1.09 0.02; Rh(s) 0.93 1.05 -0.15; Rh(s) -0.85 -1.40 -0.05; Cl(l) -1.83 1.36 2.44; Cl(l) 0.12 -5.17 1.81; Cl(l) -4.11 -4.61 1.79"}, "doubts": ["Some of these results are doubtful; see the notes after them."], "notes_on_the_results": {"doubts": ["On PET-MAD 14 of 56 starts of AlH(CH3)2* broke up, so it may split where it reaches the slab, as most of those starts put it in a ready hole in the layer. Its state is only the lowest that stayed whole.", "AlH(CH3)2* on the clean face is 0.44 eV higher in rev-vdW-DF2 in the lowest pose found with no bond past the usual limit."]}, "run_times": ["a search for a fragment's layers with the learned potential PET-MAD (80 atoms): 2,173 s on 16 vCPUs (AMD EPYC).", "anneals by molecular dynamics, and relaxations with a learned potential, and not DFT (70 atoms): 98 s on one shared H100.", "relaxations with a learned potential, and not DFT, 2 runs (70 to 80 atoms): 1 s each on one shared H100.", "rev-vdW-DF2 relaxation of a slab in our DFT code, 13 runs (70 to 80 atoms): 57 to 297 s each on 16 vCPUs (AMD EPYC, Intel Xeon).", "rev-vdW-DF2 single point on a slab in our DFT code, with a search for lower electronic states, 7 runs (70 to 80 atoms): 25 to 243 s each on 16 vCPUs (AMD EPYC, Intel Xeon).", "a search for a fragment's poses with the learned potential PET-MAD (74 atoms): 1,242 s on 16 vCPUs (Intel Xeon).", "a search for a fragment's poses among spectators with the learned potential PET-MAD (80 atoms): 877 s on 16 vCPUs (Intel Xeon).", "a search for spectators' places around a held fragment with the learned potential PET-MAD (80 atoms): 89 s on 16 vCPUs (AMD EPYC).", "r²SCAN+rVV10 single point on a slab in our DFT code, with a search for lower electronic states, 4 runs (70 to 80 atoms): 113 to 151 s each on 16 vCPUs (AMD EPYC, Intel Xeon).", "optB88-vdW single point on a slab in our DFT code, with a search for lower electronic states, 4 runs (70 to 80 atoms): 39 to 149 s each on 16 vCPUs (AMD EPYC, Intel Xeon).", "RPBE single point on a slab in our DFT code, with a search for lower electronic states, 4 runs (70 to 80 atoms): 33 to 68 s each on 16 vCPUs (AMD EPYC, Intel Xeon).", "rev-vdW-DF2 force constants of an adsorbate by finite differences in our DFT code, 2 runs (80 atoms): 698 to 986 s each on 16 vCPUs (AMD EPYC, Intel Xeon).", "rev-vdW-DF2 relaxation with a molecule's height held in our DFT code, with the learned potential PET-MAD choosing the steps, 2 runs (80 atoms): 85 to 113 s each on 16 vCPUs (AMD EPYC, Intel Xeon)."]}